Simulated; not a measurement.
{"material": "amorphous Co₅₃Fe₂₇B₁₂Si₈", "nominal_atomic_percent": {"B": 12.0, "Co": 53.0, "Fe": 27.0, "Si": 8.0}, "how_its_cells_were_made": "The learned potential PET-OMat-S 1.0 cooled 4 melts of about 100 atoms (starting temperature 2600 to 2900 K) at 71 to 80 K/ps, with its pressure corrected to DFT's, to 45% of their starting temperature, and then to 300 K in a few ps. VASP, in r²SCAN at one k-point, with collinear spin from a ferromagnetic start, then relaxed each glass's atoms and volume at 0 K. So fast a quench leaves more disorder than a real glass has, and the composition may really crystallise or unmix.", "cell": "Number 2 of 4. One cell's values scatter about the glass's.", "atoms_in_the_cell": {"B": 12, "Co": 54, "Fe": 27, "Si": 8}, "structure": {"method": "A learned potential's quench, relaxed in r²SCAN by VASP.", "cubic_cell_side_angstrom": 10.204, "positions_angstrom": {"B": [[7.01, 1.41, 7.46], [5.09, 8.95, 1.6], [1.74, 6.07, 5.86], [2.45, 7.93, 2.9], [10.11, 7.74, 7.87], [5.61, 4.82, 4.21], [8.02, 3.09, 2.98], [0.13, 3.4, 5.96], [2.97, 6.93, 9.02], [2.61, 0.79, 2.23], [4.81, 6.34, 4.9], [9.59, 0.28, 3.19]], "Co": [[3.35, 9.83, 3.76], [4.41, 9.57, 5.92], [8.34, 0.08, 8.37], [4.11, 8.27, 7.88], [7.02, 2.24, 1.4], [5.92, 3.06, 3.27], [6.77, 7.64, 1.94], [8.47, 3.99, 6.57], [1.99, 4.12, 6.32], [8.09, 8.59, 4.33], [8.55, 6.95, 8.88], [7.22, 8.66, 9.88], [0.38, 2.71, 10.17], [1.7, 2.57, 1.86], [7.03, 0.03, 5.88], [8.98, 6.54, 0.96], [8.26, 8.32, 6.95], [8.73, 0.76, 0.39], [7.7, 4.46, 4.42], [3.08, 9.13, 1.46], [9.52, 10.15, 5.21], [0.82, 6.84, 9.48], [2.71, 0.11, 7.76], [10.2, 5.77, 7.27], [9.3, 2.45, 4.56], [1.2, 1.07, 3.77], [4.49, 2.37, 9.39], [5.89, 9.19, 3.66], [8.24, 2.67, 8.95], [9.54, 2.03, 2.21], [9.75, 4.41, 2.8], [8.62, 3.85, 0.78], [6.14, 3.23, 7.73], [6.25, 3.86, 10.17], [4.37, 7.47, 2.94], [8.87, 8.95, 1.91], [4.73, 0.84, 1.89], [6.57, 6.61, 3.99], [1.84, 7.52, 7.32], [2.32, 2.35, 8.19], [0.88, 5.02, 1.0], [4.59, 9.89, 9.7], [4.35, 3.14, 1.35], [5.3, 1.08, 4.49], [0.22, 3.29, 7.91], [3.81, 6.06, 6.84], [2.78, 6.55, 0.93], [6.78, 10.05, 1.49], [6.9, 2.47, 5.56], [9.7, 8.86, 9.78], [4.73, 7.55, 0.11], [6.05, 5.17, 6.24], [4.61, 3.24, 5.46], [0.25, 9.58, 7.35]], "Fe": [[0.09, 7.65, 5.58], [1.86, 9.57, 5.64], [10.06, 5.15, 4.98], [5.92, 7.87, 5.85], [2.71, 1.1, 0.12], [0.71, 0.2, 1.32], [3.38, 5.01, 4.48], [6.45, 1.14, 9.54], [2.06, 8.9, 9.53], [1.43, 6.26, 3.52], [0.79, 7.75, 1.45], [0.7, 8.84, 3.58], [3.5, 2.36, 3.43], [3.04, 7.59, 5.01], [7.32, 5.07, 2.23], [6.12, 6.94, 8.06], [4.91, 1.25, 7.27], [8.96, 1.64, 6.79], [4.51, 5.3, 9.38], [4.99, 5.35, 2.06], [0.99, 1.58, 6.22], [6.7, 6.17, 0.15], [9.06, 6.74, 3.32], [7.51, 4.97, 8.41], [1.44, 3.44, 4.16], [2.06, 5.1, 8.54], [7.55, 0.91, 3.55]], "Si": [[3.17, 1.42, 5.61], [8.09, 6.31, 5.89], [6.18, 9.42, 7.88], [2.58, 3.61, 10.16], [0.52, 0.86, 8.94], [9.75, 4.9, 9.35], [2.72, 4.58, 2.31], [3.95, 3.84, 7.54]]}}, "density": {"method": "The volume that VASP's r²SCAN gave after the learned potential's quench.", "known_error": "Against 31 measured amorphous metals it was 3% high on average, and its root-mean-square error in a change was 9%.", "g_per_cm3": 7.88}}